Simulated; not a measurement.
{"formula": "BaNiIr2", "space_group": "R3m", "property": "plasma frequency and Fermi velocity", "method": {"name": "r²SCAN", "program": "The DFT code and BoltzTraP2 26.3.1", "known_error": "In our tests on 28 metals, its plasma frequencies missed the measured ones by 13% in the median and were mostly too high, most of all in the magnets Fe and FeSn, at 1.7 and 2.6 times the measured."}, "notes": ["BoltzTraP2 interpolated the bands from 2520 irreducible k-points. The sums over the Fermi surface are at 300 K, without spin–orbit coupling. The plasma frequency is Drude's, unscreened. All electrons are taken to have one mean free path λ, which isn't calculated. Correlations that make electrons heavier are left out.", "These are the figures of the magnetic order that is given, and can change much with that order.", "The remaining notes are on the crystal's structure and ground state.", "The magnetic orders were compared without spin–orbit coupling, which is strong on Ir, and can change which is lowest.", "r²SCAN can give a metal moments that are too large, or that the real one lacks, and can choose the wrong order."], "caution": "The crystal's structure or ground state is in some doubt; see the notes after the results.", "structure": {"cell": {"a": 4.337, "c": 16.665}, "sites": [["Ba", "3a", 0, 0, 0], ["Ni", "3a", 0, 0, 0.1806], ["Ir", "3a", 0, 0, 0.4926], ["Ir", "3a", 0, 0, 0.8164]], "relaxed_in": "r²SCAN", "starting_structure": "a calculated one from the Alexandria database"}, "values": {"plasma_frequency_eV": 3.34, "rms_fermi_velocity_1e5_m_per_s": 3.77, "resistivity_times_mean_free_path_1e-16_ohm_m2": 21.1, "lowest_plasma_frequency_eV": 0.71, "highest_plasma_frequency_eV": 4.06, "resistivity_times_mean_free_path_along_best_axis_1e-16_ohm_m2": 14.2, "resistivity_times_mean_free_path_along_worst_axis_1e-16_ohm_m2": 586}, "ground_state": {"method": "r²SCAN", "program": "dft", "energy_above_hull_meV_per_atom": 65, "magnetic_order": "antiferromagnetic", "kind_of_order_is_decided_in_this_method": false}, "notes_on_the_results": {"notes": ["The plasma frequency is 4.06 eV in the ab plane and 0.71 along c, with a root mean square of 3.34. On their own k-mesh, these sums have 0.68 states per eV and atom at the Fermi level.", "The resistivity times λ is 14.2 × 10⁻¹⁶ Ω m² in the ab plane and 586 along c, with a harmonic mean of 21.1.", "The remaining notes are on the crystal's structure and ground state.", "The magnetic order is undecided, since the lowest states are too close to rank with confidence."]}, "run_times": {"this_property": ["r²SCAN single point with band energies, 13 runs (8 atoms, 1,352 k-points, spin-polarised): from 32 s (bands at 60 k-points) to 1.8 min (bands at 630 k-points) on 16 vCPUs, summing to 16 min.", "BoltzTraP2, band interpolation and Boltzmann transport, 5 runs (8 atoms): from 5 s (12 bands, 60 irreducible k-points) to 45 s (14 bands, 2,520 irreducible k-points) on 4 vCPUs (AMD EPYC), summing to 80 s.", "Together these used 4.5 vCPU-hours."]}}